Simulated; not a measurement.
{"material": "amorphous Ge₀.₉Zr₀.₁O₂ on monolayer WSe₂", "family": "amorphous insulators on monolayer channels", "design": {"channel": "WSe2", "host": "Ge", "guest": "Zr", "share": 0.1, "nitrogen": 0}, "what": "one periodic stack of amorphous Ge₀.₉Zr₀.₁O₂ and monolayer WSe₂, with two interfaces", "formula": "W12Zr4Ge40H8O92Se24", "method": "A stack is periodic, with one perfect trigonal prismatic sheet of 12 formula units between the two faces of a film of the insulator. The film was melted and quenched alone by the learned potential PET-MAD, with every mass set to 25 u, and four hydrogens on each face, which extra anions balance (two H₂O in an oxide). Restraints kept it within 21 Å, the anions apart, and each hydrogen on an anion near its face. That potential, with D3's dispersion, laid the sheet on the film and set the stack's height. Then r²SCAN+rVV10 relaxed its atoms for up to about eight steps at Γ, and r²SCAN at one other k-point lined up the sheet and the film's middle by the potentials at their atoms. The insulator's edges are medians over 6 cells of the glass alone, which PET-MAD quenched and r²SCAN relaxed. They are from PBE0 with 1/ε∞ of exact exchange, in one snapshot of PET-MAD's zero-point and 300 K vibrations. The sheet is cut from the 2H crystal, as r²SCAN+rVV10 relaxes that. Its edges are the free sheet's in HSE06, each moved as spin–orbit coupling moves r²SCAN's. The code is our DFT code, but for the crystal, the spin–orbit shifts and the glass's ε∞, which are VASP's.", "check_against_measurements": {"summary": "This method failed its check, against 20 barriers for holes by photoemission on MoS₂ and WS₂ of one or more layers. A change of insulator was 1.31 eV off (root mean square), where 0.5 was allowed and predicting no change gives 1.28. The values were 1.0 eV off, and the worst, one each of TiO₂ and ZnO, 2.5 eV. Three changes of channel on silica were 0.95 eV off, against 0.57. Six conduction edges by internal photoemission were from 0.4 eV too low to 1.4 eV too high. These figures are from before hydrogen was tethered to the anions in the melt. The channel's gap, which the barrier for electrons subtracts, is unchecked, as are the density, the permittivity and the bonds.", "properties": {}}, "caveats": ["The barriers rest on the dipoles of the film's faces, which the potential and the assumed amount of hydrogen set, and the standard errors leave that out. The potential feels no long-range field, and nothing keeps a film unpolarised. So a stack's barriers are for the film's middle, between faces whose own can differ by 2 eV. An insulator that is grown on a sheet may meet it quite differently, and its screening of the sheet's gap isn't included.", "A stack has a gap if r²SCAN gives it over 0.3 eV at its one k-point. The others are averaged in, and the mean is unsound if they are the majority.", "By our own rule, a cell is partly crystallised if its cations' strongest Bragg peak is over half a perfect crystal's. Glassy ones have 0.15 to 0.4 of it, and some lie between.", "The hybrid's gaps of these glasses can miss those of real films by about 2 eV either way. Silica's is 9.9 eV against a measured 8.9 (Afanas'ev and Stesmans, 2000).", "The quick quench leaves defects in some films, such as molecules of water, or silicon with under four anions."], "this_stack": {"electron_barrier_ev": 0.762, "hole_barrier_ev": 4.001, "r2scan_gap_at_one_k_point_ev": 1.563}, "mean_of_all_stacks": {"electron_barrier_ev": 0.016, "hole_barrier_ev": 4.746, "percent_with_a_gap": 100.0}, "partly_crystallised": false, "strongest_bragg_peak_of_the_cations": 0.207, "closest_pair_across_without_hydrogen": {"atoms": "Se–O", "angstrom": 3.14}, "hydrogens_on_no_anion": 0, "quench_ps": 14.4, "structure_from_learned_potential": {"lattice_angstrom": [[11.424, 0.0, 0.0], [-5.712, 9.894, 0.0], [0.0, 0.0, 28.611]], "sites_fractional": [["W", 0.1293, 0.6601, 0.0574], ["Se", 0.7972, 0.3286, 0.001], ["Se", 0.7965, 0.3274, 0.1165], ["W", 0.2963, 0.994, 0.0569], ["Se", 0.9629, 0.6598, 0.9992], ["Se", 0.9646, 0.6621, 0.116], ["W", 0.1306, 0.1609, 0.0574], ["Se", 0.7957, 0.8268, 0.9994], ["Se", 0.7972, 0.8267, 0.1162], ["W", 0.297, 0.4935, 0.0578], ["Se", 0.9613, 0.1596, 0.0008], ["Se", 0.964, 0.1603, 0.116], ["W", 0.4629, 0.8265, 0.0576], ["Se", 0.1299, 0.4929, 0.9997], ["Se", 0.1312, 0.4951, 0.116], ["W", 0.464, 0.3274, 0.0579], ["Se", 0.1293, 0.9937, 0.999], ["Se", 0.1291, 0.994, 0.1144], ["W", 0.6303, 0.6602, 0.058], ["Se", 0.2981, 0.3275, 0.9997], ["Se", 0.2965, 0.3266, 0.1159], ["W", 0.7953, 0.9922, 0.0583], ["Se", 0.4638, 0.66, 0.9996], ["Se", 0.4629, 0.6601, 0.1158], ["W", 0.6294, 0.1603, 0.0582], ["Se", 0.2967, 0.8266, 0.9991], ["Se", 0.2956, 0.8277, 0.1146], ["W", 0.7971, 0.4953, 0.0584], ["Se", 0.4646, 0.1613, 0.9994], ["Se", 0.4618, 0.1594, 0.1157], ["W", 0.9622, 0.8263, 0.0572], ["Se", 0.6308, 0.494, 0.9999], ["Se", 0.6297, 0.4938, 0.1165], ["W", 0.9642, 0.3283, 0.0585], ["Se", 0.6299, 0.9937, 0.0001], ["Se", 0.6287, 0.993, 0.1161], ["O", 0.6354, 0.1019, 0.5244], ["O", 0.7183, 0.3029, 0.4439], ["O", 0.7212, 0.8094, 0.758], ["O", 0.4076, 0.8795, 0.6659], ["Ge", 0.2405, 0.3526, 0.71], ["O", 0.2019, 0.9563, 0.6542], ["O", 0.9403, 0.4751, 0.7489], ["Ge", 0.6495, 0.5406, 0.6381], ["O", 0.0736, 0.9408, 0.3059], ["O", 0.7173, 0.0574, 0.817], ["Ge", 0.6095, 0.6188, 0.4357], ["O", 0.8505, 0.151, 0.4394], ["O", 0.3902, 0.4989, 0.5731], ["Ge", 0.8747, 0.3116, 0.4347], ["O", 0.2722, 0.5083, 0.4835], ["Zr", 0.3221, 0.1302, 0.5261], ["O", 0.6048, 0.011, 0.27], ["O", 0.007, 0.6972, 0.6799], ["O", 0.9831, 0.4269, 0.4758], ["O", 0.3376, 0.4165, 0.8524], ["Ge", 0.9555, 0.35, 0.7097], ["O", 0.0126, 0.7547, 0.4262], ["O", 0.8454, 0.4783, 0.2398], ["Ge", 0.052, 0.2947, 0.3668], ["O", 0.354, 0.8185, 0.2188], ["Ge", 0.9562, 0.0038, 0.3092], ["Ge", 0.238, 0.8648, 0.2423], ["O", 0.4919, 0.3959, 0.6404], ["O", 0.3009, 0.205, 0.3148], ["Ge", 0.8489, 0.1569, 0.8554], ["Ge", 0.4273, 0.4369, 0.7999], ["Ge", 0.8364, 0.4273, 0.6192], ["Ge", 0.2487, 0.1568, 0.7746], ["Ge", 0.4157, 0.5711, 0.5186], ["O", 0.1081, 0.3756, 0.7295], ["Ge", 0.2007, 0.2533, 0.8633], ["O", 0.2418, 0.3754, 0.6507], ["O", 0.1088, 0.2878, 0.9043], ["Ge", 0.2396, 0.0327, 0.3255], ["O", 0.2753, 0.2073, 0.5806], ["Ge", 0.4929, 0.8388, 0.2513], ["Ge", 0.2397, 0.994, 0.8575], ["O", 0.736, 0.3, 0.5803], ["O", 0.6545, 0.6687, 0.6733], ["O", 0.2429, 0.9901, 0.2054], ["O", 0.9372, 0.5709, 0.5861], ["O", 0.5847, 0.5687, 0.8157], ["O", 0.3793, 0.839, 0.4119], ["O", 0.1064, 0.8302, 0.8726], ["O", 0.5245, 0.2643, 0.5224], ["Ge", 0.7093, 0.7592, 0.2626], ["O", 0.5527, 0.0263, 0.7393], ["Ge", 0.9086, 0.6408, 0.2628], ["O", 0.5205, 0.0765, 0.3597], ["O", 0.575, 0.7564, 0.2282], ["O", 0.3072, 0.3755, 0.2396], ["Ge", 0.5772, 0.995, 0.6788], ["Ge", 0.7317, 0.684, 0.7881], ["O", 0.6978, 0.6053, 0.582], ["O", 0.2357, 0.1291, 0.8864], ["Ge", 0.0527, 0.7898, 0.4853], ["Ge", 0.3134, 0.9126, 0.6253], ["Ge", 0.5531, 0.9646, 0.3286], ["Ge", 0.6016, 0.2036, 0.4861], ["O", 0.777, 0.8687, 0.549], ["O", 0.417, 0.0472, 0.5855], ["O", 0.1692, 0.3727, 0.3217], ["O", 0.7547, 0.48, 0.6594], ["O", 0.006, 0.03, 0.4475], ["Ge", 0.109, 0.4177, 0.5076], ["O", 0.8555, 0.7618, 0.8322], ["Ge", 0.6925, 0.1393, 0.7695], ["O", 0.6231, 0.1525, 0.6541], ["O", 0.9467, 0.1183, 0.3534], ["Ge", 0.3987, 0.0022, 0.4051], ["O", 0.1465, 0.306, 0.4158], ["Ge", 0.607, 0.1279, 0.5906], ["O", 0.7612, 0.7781, 0.4342], ["O", 0.138, 0.1942, 0.8068], ["Ge", 0.9849, 0.7214, 0.8332], ["Ge", 0.0998, 0.6312, 0.5633], ["Ge", 0.9433, 0.6344, 0.7338], ["O", 0.0773, 0.7241, 0.2412], ["O", 0.8749, 0.8814, 0.3584], ["O", 0.383, 0.991, 0.8764], ["O", 0.4412, 0.7918, 0.3104], ["O", 0.8983, 0.6433, 0.3225], ["O", 0.8896, 0.7204, 0.5096], ["O", 0.1202, 0.4891, 0.5627], ["O", 0.4445, 0.0824, 0.4588], ["O", 0.9507, 0.3199, 0.8289], ["O", 0.9716, 0.8354, 0.5985], ["O", 0.2267, 0.0046, 0.796], ["O", 0.8121, 0.931, 0.273], ["O", 0.9181, 0.055, 0.8698], ["Ge", 0.5211, 0.8194, 0.4165], ["Ge", 0.2096, 0.2725, 0.2856], ["O", 0.8311, 0.1969, 0.7309], ["O", 0.0546, 0.7374, 0.7774], ["O", 0.1707, 0.9481, 0.5071], ["O", 0.6978, 0.9412, 0.6809], ["O", 0.2186, 0.1879, 0.7177], ["Zr", 0.8599, 0.705, 0.3829], ["Zr", 0.8342, 0.9784, 0.4152], ["O", 0.0653, 0.2479, 0.5116], ["O", 0.2173, 0.757, 0.5992], ["Ge", 0.8727, 0.4088, 0.8088], ["O", 0.1184, 0.6887, 0.5062], ["O", 0.6388, 0.9109, 0.46], ["O", 0.9087, 0.5445, 0.8454], ["O", 0.9271, 0.8934, 0.6911], ["O", 0.9457, 0.393, 0.6534], ["O", 0.3722, 0.47, 0.7467], ["O", 0.0568, 0.138, 0.267], ["Ge", 0.75, 0.8299, 0.697], ["O", 0.4874, 0.6545, 0.4092], ["O", 0.2807, 0.2236, 0.4768], ["O", 0.8098, 0.7038, 0.2351], ["O", 0.4158, 0.278, 0.7916], ["O", 0.6175, 0.9787, 0.5971], ["Ge", 0.1226, 0.1953, 0.4625], ["O", 0.4685, 0.7402, 0.5298], ["O", 0.6419, 0.9242, 0.3709], ["O", 0.7797, 0.187, 0.9054], ["O", 0.5449, 0.5557, 0.4906], ["Ge", 0.8332, 0.7558, 0.5603], ["O", 0.3108, 0.9476, 0.2953], ["O", 0.6775, 0.5426, 0.4019], ["O", 0.9486, 0.3649, 0.3782], ["O", 0.7052, 0.2896, 0.7952], ["O", 0.7804, 0.5905, 0.7516], ["Zr", 0.6363, 0.9107, 0.534], ["O", 0.2577, 0.007, 0.3849], ["Ge", 0.0268, 0.851, 0.6552], ["Ge", 0.346, 0.3606, 0.6084], ["O", 0.6343, 0.6533, 0.3111], ["H", 0.1755, 0.0124, 0.2153], ["H", 0.8844, 0.4843, 0.2094], ["H", 0.3368, 0.4687, 0.2465], ["H", 0.5641, 0.6655, 0.3252], ["H", 0.8874, 0.98, 0.8482], ["H", 0.0584, 0.2085, 0.9237], ["H", 0.4628, 0.0785, 0.8736], ["H", 0.8407, 0.274, 0.9191]]}, "structure_after_r2scan": {"lattice_angstrom": [[11.424, 0.0, 0.0], [-5.712, 9.894, 0.0], [0.0, 0.0, 28.611]], "sites_fractional": [["W", 0.0906, 0.6639, 0.0588], ["Se", 0.7576, 0.3318, 0.0016], ["Se", 0.7578, 0.331, 0.118], ["W", 0.2578, 0.9979, 0.0589], ["Se", 0.9237, 0.664, 0.0007], ["Se", 0.9254, 0.665, 0.1178], ["W", 0.0918, 0.1646, 0.0593], ["Se", 0.7571, 0.8305, 0.001], ["Se", 0.7581, 0.8307, 0.1179], ["W", 0.2579, 0.4978, 0.0593], ["Se", 0.9242, 0.1637, 0.0017], ["Se", 0.9247, 0.1642, 0.1178], ["W", 0.4244, 0.8306, 0.0591], ["Se", 0.0912, 0.4971, 0.0007], ["Se", 0.0914, 0.4983, 0.1177], ["W", 0.4259, 0.3312, 0.0597], ["Se", 0.0907, 0.9975, 0.0006], ["Se", 0.0908, 0.9976, 0.1171], ["W", 0.591, 0.6641, 0.0596], ["Se", 0.2602, 0.3317, 0.0014], ["Se", 0.2582, 0.331, 0.1178], ["W", 0.7571, 0.9969, 0.0595], ["Se", 0.4247, 0.664, 0.0009], ["Se", 0.4241, 0.6643, 0.1178], ["W", 0.5911, 0.1637, 0.0595], ["Se", 0.2578, 0.8308, 0.0004], ["Se", 0.2569, 0.8305, 0.1166], ["W", 0.758, 0.4985, 0.0597], ["Se", 0.4255, 0.1648, 0.0009], ["Se", 0.4242, 0.1634, 0.1178], ["W", 0.9241, 0.8308, 0.0591], ["Se", 0.5916, 0.4979, 0.0012], ["Se", 0.5915, 0.498, 0.1184], ["W", 0.9249, 0.3314, 0.0596], ["Se", 0.5911, 0.9974, 0.0009], ["Se", 0.5904, 0.9965, 0.118], ["O", 0.6455, 0.1026, 0.5231], ["O", 0.731, 0.3036, 0.4425], ["O", 0.7265, 0.8059, 0.7568], ["O", 0.4201, 0.8819, 0.665], ["Ge", 0.2487, 0.3493, 0.7101], ["O", 0.2117, 0.9561, 0.6522], ["O", 0.9523, 0.478, 0.7486], ["Ge", 0.6605, 0.5406, 0.6371], ["O", 0.0829, 0.9377, 0.305], ["O", 0.7307, 0.0622, 0.8167], ["Ge", 0.622, 0.6198, 0.4359], ["O", 0.8592, 0.149, 0.4401], ["O", 0.4006, 0.4989, 0.5733], ["Ge", 0.8868, 0.3101, 0.4334], ["O", 0.2854, 0.5101, 0.483], ["Zr", 0.3346, 0.1302, 0.5244], ["O", 0.6178, 0.0082, 0.2683], ["O", 0.0194, 0.6974, 0.6796], ["O", 0.9958, 0.4276, 0.4741], ["O", 0.341, 0.4165, 0.8524], ["Ge", 0.9654, 0.3522, 0.7096], ["O", 0.024, 0.7554, 0.4249], ["O", 0.8523, 0.4747, 0.2397], ["Ge", 0.0653, 0.2946, 0.3654], ["O", 0.3662, 0.8174, 0.2174], ["Ge", 0.9676, 0.003, 0.3086], ["Ge", 0.2487, 0.862, 0.2406], ["O", 0.5033, 0.3955, 0.6397], ["O", 0.311, 0.2013, 0.316], ["Ge", 0.8601, 0.1621, 0.8563], ["Ge", 0.4325, 0.4345, 0.8007], ["Ge", 0.8492, 0.4292, 0.6186], ["Ge", 0.2516, 0.1552, 0.7766], ["Ge", 0.4273, 0.5721, 0.5188], ["O", 0.1175, 0.3752, 0.7284], ["Ge", 0.201, 0.2552, 0.8642], ["O", 0.2511, 0.369, 0.6504], ["O", 0.1008, 0.2884, 0.9022], ["Ge", 0.2498, 0.028, 0.3236], ["O", 0.2883, 0.2071, 0.5793], ["Ge", 0.504, 0.8352, 0.2499], ["Ge", 0.2418, 0.9971, 0.8608], ["O", 0.7493, 0.3011, 0.5797], ["O", 0.6645, 0.6701, 0.671], ["O", 0.2472, 0.9882, 0.2062], ["O", 0.9498, 0.5737, 0.5856], ["O", 0.5915, 0.5655, 0.8152], ["O", 0.3908, 0.8375, 0.4111], ["O", 0.1096, 0.831, 0.8737], ["O", 0.5367, 0.265, 0.5207], ["Ge", 0.7215, 0.7568, 0.2623], ["O", 0.5647, 0.0279, 0.739], ["Ge", 0.9208, 0.6388, 0.2615], ["O", 0.5345, 0.0751, 0.3587], ["O", 0.5857, 0.7505, 0.2285], ["O", 0.3344, 0.3687, 0.2414], ["Ge", 0.5894, 0.9973, 0.679], ["Ge", 0.7378, 0.681, 0.7872], ["O", 0.7087, 0.6021, 0.5806], ["O", 0.235, 0.1319, 0.8884], ["Ge", 0.0643, 0.7905, 0.4838], ["Ge", 0.3251, 0.9136, 0.6244], ["Ge", 0.5666, 0.9635, 0.3268], ["Ge", 0.6132, 0.2037, 0.4842], ["O", 0.7854, 0.8648, 0.5473], ["O", 0.4288, 0.0473, 0.5844], ["O", 0.1838, 0.372, 0.321], ["O", 0.7663, 0.481, 0.6585], ["O", 0.0174, 0.0295, 0.4478], ["Ge", 0.1214, 0.4193, 0.5062], ["O", 0.8608, 0.7607, 0.8311], ["Ge", 0.7036, 0.1425, 0.7697], ["O", 0.6334, 0.1526, 0.653], ["O", 0.9587, 0.1179, 0.3536], ["Ge", 0.4106, 0.0006, 0.4031], ["O", 0.1562, 0.307, 0.4157], ["Ge", 0.6196, 0.1291, 0.5896], ["O", 0.7728, 0.7789, 0.4342], ["O", 0.1414, 0.1959, 0.8073], ["Ge", 0.9927, 0.724, 0.8331], ["Ge", 0.1118, 0.6329, 0.5623], ["Ge", 0.9528, 0.6358, 0.7336], ["O", 0.0903, 0.7169, 0.2414], ["O", 0.8873, 0.8822, 0.3586], ["O", 0.3859, 0.9968, 0.8797], ["O", 0.453, 0.791, 0.3096], ["O", 0.9113, 0.6454, 0.3216], ["O", 0.9021, 0.7192, 0.5088], ["O", 0.13, 0.4896, 0.5614], ["O", 0.4567, 0.0825, 0.4569], ["O", 0.9627, 0.3216, 0.8266], ["O", 0.9796, 0.8359, 0.5981], ["O", 0.2277, 0.0036, 0.799], ["O", 0.8231, 0.9291, 0.2729], ["O", 0.9222, 0.0541, 0.8711], ["Ge", 0.5328, 0.8186, 0.415], ["Ge", 0.2239, 0.2693, 0.2853], ["O", 0.8386, 0.1988, 0.7292], ["O", 0.062, 0.7409, 0.777], ["O", 0.1813, 0.9482, 0.5062], ["O", 0.7091, 0.942, 0.6802], ["O", 0.2232, 0.1837, 0.719], ["Zr", 0.8697, 0.7038, 0.3812], ["Zr", 0.8461, 0.9783, 0.4146], ["O", 0.0796, 0.2504, 0.511], ["O", 0.2296, 0.7564, 0.5989], ["Ge", 0.8833, 0.4106, 0.809], ["O", 0.1319, 0.6912, 0.5053], ["O", 0.6481, 0.9095, 0.4592], ["O", 0.9177, 0.547, 0.8446], ["O", 0.9367, 0.89, 0.6912], ["O", 0.9583, 0.3964, 0.6531], ["O", 0.3804, 0.4668, 0.7464], ["O", 0.067, 0.1388, 0.2674], ["Ge", 0.7599, 0.8293, 0.6964], ["O", 0.499, 0.6534, 0.4092], ["O", 0.2929, 0.2241, 0.4757], ["O", 0.8231, 0.7027, 0.2348], ["O", 0.4194, 0.275, 0.7931], ["O", 0.6329, 0.9816, 0.5956], ["Ge", 0.1341, 0.1953, 0.4618], ["O", 0.4778, 0.7402, 0.5309], ["O", 0.6543, 0.9229, 0.37], ["O", 0.7838, 0.2008, 0.902], ["O", 0.5583, 0.5595, 0.4913], ["Ge", 0.8431, 0.7534, 0.5592], ["O", 0.3225, 0.9449, 0.2938], ["O", 0.6895, 0.5419, 0.4027], ["O", 0.9592, 0.362, 0.3769], ["O", 0.7161, 0.2937, 0.7939], ["O", 0.7884, 0.5911, 0.7497], ["Zr", 0.6466, 0.9103, 0.5328], ["O", 0.2685, 0.0026, 0.3833], ["Ge", 0.0364, 0.8493, 0.6545], ["Ge", 0.357, 0.3592, 0.6079], ["O", 0.6563, 0.6571, 0.313], ["H", 0.1589, 0.9805, 0.2068], ["H", 0.923, 0.4581, 0.2292], ["H", 0.2995, 0.4151, 0.2229], ["H", 0.574, 0.6526, 0.324], ["H", 0.881, 0.9741, 0.8516], ["H", 0.0665, 0.2204, 0.9267], ["H", 0.457, 0.0855, 0.8888], ["H", 0.8487, 0.2673, 0.9233]]}, "definitions": "The barrier for holes is the channel's valence edge less the insulator's, and that for electrons is the insulator's conduction edge less the channel's. By our own rule, the glass's valence edge passes over one filled level for every 20 anions, which in oxides usually puts it 0.2 to 0.7 eV under the highest, and with nitrogen can put it further. Its conduction edge passes over up to as many empty levels that are spread over fewer than ten atoms.", "run_times": ["r²SCAN and HSE06 on the channel in our DFT code, 2 runs (3 to 12 atoms): 24 to 45 s each on 16 vCPUs (AMD EPYC, Intel Xeon).", "melt, quench and vibrations of the glass with PET-MAD, 6 runs (114 atoms): 2,086 to 2,244 s each on 4 vCPUs (AMD EPYC).", "r²SCAN relaxation of the glass in our DFT code, 6 runs (114 atoms): 181 to 609 s each on 16 vCPUs (AMD EPYC, Intel Xeon).", "levels of the glass in our DFT code, once with HSE06 and twice with dielectric-dependent PBE0, 6 runs (114 atoms): 412 to 1,887 s each on 16 vCPUs (AMD EPYC, Intel Xeon).", "melt and quench of the film with PET-MAD, 16 runs (144 atoms): 1,118 to 3,330 s each on 4 vCPUs (AMD EPYC, Intel Xeon).", "relaxation of the sheet on the film with PET-MAD and D3, 16 runs (180 atoms): 287 to 1,591 s each on 4 vCPUs (AMD EPYC, Intel Xeon).", "r²SCAN+rVV10 relaxation of the stack in our DFT code, 16 runs (180 atoms): 99 to 253 s each on 16 vCPUs (AMD EPYC, Intel Xeon)."]}